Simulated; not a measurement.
{"formula": "Ca11Mn2N10", "space_group": "Cm", "property": "relaxed structure and formation energy", "method": {"name": "r²SCAN", "program": "dft", "known_error": "On compounds other than oxides and halides in our tests, it missed measured formation enthalpies by 0.06 eV per atom and volumes by 1.6% on average. Its competing phases and elements may have used any of our builds. Put on one zero, their energies agreed within 0.13 meV per atom in nine of ten, but about one magnetic run in fifty ended in another state."}, "notes": ["A learned potential took the relaxation's first steps, and DFT finished it. No distortion of lower symmetry was looked for, except any that an order of spins or orbitals brings, so the crystal may be unstable against one.", "The hull is built from a list of measured and predicted phases of these elements, in the same method. Most of those were relaxed by a learned potential and then loosely by DFT, which in a few left the potential's cell as it was.", "In our tests the cohesive energies of 22 transition metals missed by 0.4 eV per atom on average, and a compound carries its elements' errors in proportion.", "A label such as Ca1 counts that element's sites, in the structure's order.", "The formation energy is relative to fcc Ca, antiferromagnetic δ-Mn (lower in r²SCAN than its usual form) and N₂ molecules.", "Our list of phases has no other structure of this formula, so none was compared.", "r²SCAN can choose the wrong magnetic order, or give one to a crystal that really has none."], "caution": "Some of these results are doubtful; see the notes after them.", "values": {"formation_energy_eV_per_atom": -0.947, "energy_above_hull_meV_per_atom": 79, "cohesive_energy_eV_per_atom": 4.31, "band_gap_eV": 0.4, "gap_is_direct": true, "least_direct_gap_eV": 0.4, "density_g_per_cm3": 2.84, "volume_Å3_per_atom": 17.58, "magnetic_order": "ferromagnetic", "kind_of_order_is_decided_in_this_method": false, "net_moment_μB_per_formula_unit": 2.0, "dimensions_of_bonding": 3, "is_polar": true, "nearest_neighbours_Å": {"Mn–N": 1.66, "Ca–N": 2.3}, "neighbours": {"Ca1": "2 N at 2.30 Å (126° apart) [1 more N at 3.42 Å]", "Ca2, Ca3 and Ca4": "5 N at 2.38 to 2.68 Å [distorted CaN₅ square pyramid]", "Ca5": "5 N at 2.37 to 2.56 Å [distorted CaN₅ square pyramid]", "Ca6 and Ca7": "4 N at 2.31 to 2.66 Å [CaN₄, with angles of 91 to 158°; more N from 3.34 Å]", "Mn1 and Mn2": "3 N at 1.66 to 1.75 Å [MnN₃, with angles of 115, 117, 119 and 124°]", "N1": "1 Mn at 1.66 Å and 3 Ca (2 at 2.52 and 1 at 2.57 Å)", "N2 and N4": "1 Mn at 1.74 to 1.75 Å and 5 Ca at 2.44 to 2.68 Å", "N3": "5 Ca at 2.30 to 2.38 Å", "N5": "6 Ca at 2.37 to 2.43 Å", "N6": "1 Mn at 1.69 Å and 4 Ca at 2.48 to 2.62 Å"}, "shortest_distances_of_other_pairs_Å": {"Ca–Mn": 2.94, "Ca–Ca": 3.11}, "lowest_mixture_of_other_formulas": [{"formula": "Ca6MnN5", "space_group": "P6_3/mcm", "share_of_atoms": 0.522, "formation_energy_eV_per_atom": -1.025, "structure_is_from": "the Materials Project"}, {"formula": "Ca5MnN5", "space_group": "Pbcm", "share_of_atoms": 0.478, "formation_energy_eV_per_atom": -1.027, "structure_is_by_analogy": true}], "energy_above_that_mixture_meV_per_atom": 79}, "structure": {"cell": {"a": 6.327, "b": 10.416, "c": 12.293, "beta": 93.53}, "sites": [["Ca", "2a", 0, 0, 0], ["Ca", "2a", 0.2025, 0, 0.3627], ["Ca", "2a", 0.4202, 0, 0.6184], ["Ca", "4b", 0.017, 0.1951, 0.6103], ["Ca", "4b", 0.1007, 0.3066, 0.3794], ["Ca", "4b", 0.4097, 0.2154, 0.8655], ["Ca", "4b", 0.4544, 0.1965, 0.1186], ["Mn", "2a", 0.7884, 0, 0.2407], ["Mn", "2a", 0.8301, 0, 0.7476], ["N", "2a", 0.0878, 0, 0.7282], ["N", "2a", 0.5148, 0, 0.2555], ["N", "4b", 0.1637, 0.1965, 0.9957], ["N", "4b", 0.1873, 0.3577, 0.7296], ["N", "4b", 0.3073, 0.166, 0.494], ["N", "4b", 0.4088, 0.3575, 0.2641]], "relaxed_in": "r²SCAN", "before_relaxation": {"source": "a calculated one from the Alexandria database", "space_group": "Cm", "cell": {"a": 6.37, "b": 10.489, "c": 12.382, "beta": 93.12}, "sites": [["Ca", "2a", 0, 0, 0], ["Ca", "2a", 0.2021, 0, 0.363], ["Ca", "2a", 0.4165, 0, 0.6175], ["Ca", "4b", 0.0144, 0.1939, 0.6097], ["Ca", "4b", 0.1029, 0.307, 0.3795], ["Ca", "4b", 0.4111, 0.2163, 0.8661], ["Ca", "4b", 0.4526, 0.1966, 0.1183], ["Mn", "2a", 0.7901, 0, 0.2399], ["Mn", "2a", 0.8222, 0, 0.7481], ["N", "2a", 0.0803, 0, 0.7222], ["N", "2a", 0.5164, 0, 0.2555], ["N", "4b", 0.1636, 0.1965, 0.9957], ["N", "4b", 0.1832, 0.357, 0.7294], ["N", "4b", 0.3069, 0.1662, 0.4935], ["N", "4b", 0.4122, 0.3575, 0.2649]]}}, "notes_on_the_results": {"notes": ["Another state ties with parallel spins, which are shown by convention.", "The lowest orders that were compared lie within 1 meV per magnetic atom of each other, so in this method the crystal would order only below about 10 K, if at all, unless other pairs of spins couple more strongly.", "Through its 2 to 5 N, each Ca shares edges with 0 to 6 Ca and 0 to 1 Mn, and corners with 8 to 11 Ca (Ca–N–Ca 92 to 175°) and 0 to 2 Mn. Through its 3 N, each Mn shares edges with 3 Ca, and corners with 7 Ca.", "The relaxed crystal is itself among the listed phases, one from Alexandria.", "The magnetic order is undecided, since the lowest states are too close to rank with confidence.", "The band gap is direct, at the zone-boundary point k = (0, 1, 0). Both edges of the gap belong to the majority spin. Here k is in the reciprocal axes of the conventional cell.", "Without a U, the gap in r²SCAN of a compound with moments on an open d shell can be several times too narrow."]}, "run_times": {"relaxation_and_ground_state": ["The learned potential PET-OMat, first guess at the structure, which DFT may not use (23 atoms): 17 s on 4 vCPUs (AMD EPYC).", "r²SCAN single point, 31 runs (spin-polarised): from 12 s (23 atoms, 32 k-points, light settings) to 86 s (46 atoms, 54 k-points, light settings) on 16 vCPUs (AMD EPYC), summing to 17 min.", "r²SCAN single point (23 atoms, 32 k-points, light settings): 21 s on 4 vCPUs (AMD EPYC).", "r²SCAN relaxation, 2 runs (23 atoms, spin-polarised): 52 s (50 k-points, 8 steps) and 2.3 min (108 k-points, 11 steps) on 16 vCPUs (AMD EPYC).", "r²SCAN single point with band energies, 2 runs (23 atoms, 96 k-points, spin-polarised): 49 s (bands at 13 k-points) and 97 s (bands at 108 k-points) on 16 vCPUs (AMD EPYC).", "Together these used 6.1 vCPU-hours."]}}